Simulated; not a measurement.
{"formula": "Ba6Re2ON6", "space_group": "R-3", "property": "Bader charges", "method": {"name": "r²SCAN, with Bader's analysis of the density", "program": "our DFT code", "known_error": "In our tests on over 100 crystals, our DFT code's and VASP's mean charges of an element differed by 0.01 e in the median, and by about 0.3 e at most, in perchlorates, where our DFT code's match a calculation with all the electrons."}, "notes": ["A Bader charge is not an oxidation state: in a salt it's usually smaller, and in an alloy it also counts how the atoms share the space.", "Our own script averages the atoms' charges, and gives any maximum of the density on a bond between two like atoms of a non-metal or metalloid to those atoms.", "Electrons between the atoms, as in an electride, count as an atom's unless the density has a maximum there.", "The values leave out spin–orbit coupling."], "caution": "The crystal's structure or ground state is in some doubt; see the notes after the results.", "structure": {"cell": {"a": 8.131, "c": 17.414}, "sites": [["Ba", "18f", 0.0152, 0.4311, 0.7483], ["Re", "6c", 0, 0, 0.2502], ["O", "3a", 0, 0, 0], ["N", "18f", 0.0058, 0.2253, 0.2486]], "relaxed_in": "r²SCAN", "starting_structure": "a calculated one from the Materials Project"}, "values": {"mean_charges_e": {"Ba": 1.37, "Re": 1.24, "O": -1.45, "N": -1.48}, "mean_basin_volumes_Å3": {"Ba": 26.6, "Re": 22.4, "O": 15.9, "N": 17.6}, "electrons_outside_the_atoms_per_formula_unit": 0.31}, "ground_state": {"method": "r²SCAN", "program": "our DFT code", "energy_above_hull_meV_per_atom": 2, "magnetic_order": "none", "kind_of_order_is_decided_in_this_method": false}, "notes_on_the_results": {"notes": ["The density has maxima away from the nuclei, whose 0.31 electrons per formula unit belong to no atom.", "The remaining notes are on the crystal's structure and ground state.", "No moments are counted, by the atomic spheres and the net moment, but the run that gives the ground state's energy is spin-polarised, which the real crystal may not be. Its spin density's absolute value adds up to 0.08 μB per atom. Other results here may be for a state without spin. A rougher run with a net moment of 2 μB held in the primitive cell lay 9.1 meV per atom lower, so a state with moments probably lies lower.", "The ground state's Fermi level lies about 0.3 eV above a gap of about 2.3 eV, with 2 electrons between them for every 15 atoms."]}, "run_times": {"this_property": ["Our DFT code, r²SCAN single point with Bader charges (15 atoms, 324 k-points, spin-polarised): 55 s on 16 vCPUs (AMD EPYC)."]}}